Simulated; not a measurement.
{"formula": "TiTa2Al2", "space_group": "P4/mbm", "property": "plasma frequency and Fermi velocity", "method": {"name": "r²SCAN", "program": "The DFT code and BoltzTraP2 26.3.1", "known_error": "In our tests on 28 metals, its plasma frequencies missed the measured ones by 13% in the median and were mostly too high, most of all in the magnets Fe and FeSn, at 1.7 and 2.6 times the measured."}, "notes": ["BoltzTraP2 interpolated the bands from 130 irreducible k-points. The sums over the Fermi surface are at 300 K, without spin–orbit coupling. The plasma frequency is Drude's, unscreened. All electrons are taken to have one mean free path λ, which isn't calculated. Correlations that make electrons heavier are left out."], "values": {"plasma_frequency_eV": 3.93, "rms_fermi_velocity_1e5_m_per_s": 4.25, "resistivity_times_mean_free_path_1e-16_ohm_m2": 14.0, "lowest_plasma_frequency_eV": 2.57, "highest_plasma_frequency_eV": 5.75, "resistivity_times_mean_free_path_along_best_axis_1e-16_ohm_m2": 6.57, "resistivity_times_mean_free_path_along_worst_axis_1e-16_ohm_m2": 32.0}, "structure": {"cell": {"a": 6.964, "c": 3.456}, "sites": [["Ti", "2a", 0, 0, 0], ["Ta", "4h", 0.1729, 0.6729, 0.5], ["Al", "4g", 0.3736, 0.8736, 0]], "relaxed_in": "r²SCAN", "starting_structure": "a calculated one from the Alexandria database"}, "ground_state": {"method": "r²SCAN", "program": "dft", "energy_above_hull_meV_per_atom": 110, "magnetic_order": "none"}, "notes_on_the_results": {"notes": ["The plasma frequency is 2.57 eV in the ab plane and 5.75 along c, with a root mean square of 3.93. On their own k-mesh, these sums have 0.55 states per eV and atom at the Fermi level.", "The resistivity times λ is 32.0 × 10⁻¹⁶ Ω m² in the ab plane and 6.57 along c, with a harmonic mean of 14.0."]}, "run_times": {"this_property": ["r²SCAN single point with band energies (10 atoms, 252 k-points, bands at 60 k-points): 11 s on 4 vCPUs (AMD EPYC).", "r²SCAN single point with band energies, 2 runs (10 atoms, 252 k-points): 8 s (bands at 130 k-points) and 10 s (bands at 320 k-points) on 16 vCPUs.", "BoltzTraP2, band interpolation and Boltzmann transport, 2 runs (10 atoms): 3 s (7 bands, 60 irreducible k-points) and 3 s (9 bands, 130 irreducible k-points) on 4 vCPUs (AMD EPYC).", "Together these used 5.9 vCPU-minutes."]}}